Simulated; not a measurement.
{"title": "Selective deposition: HfCp(OMe)₃ [(cyclopentadienyl)trimethoxohafnium] on a layer of the inhibitor SiMe₂(NMe₂)₂ [bis(dimethylamino)dimethylsilane] on amorphous HfO₂ with 6.7 OH per nm²", "layer": {"each_molecule_binds_by": "SiMe₂(NMe₂)₂ + H* → SiC₄H₁₂N* + C₂H₇N", "molecules_in_the_full_cell": 2, "molecules_per_nm2": 1.7, "note": "The layer is taken as given here, whether or not it would form and last at a process's temperature."}, "notation": "A star marks what is bound to the surface, and an inhibitor's group is written as its formula in square brackets.", "series": [{"series": "Selective deposition: HfCp(OMe)₃ [(cyclopentadienyl)trimethoxohafnium] on a layer of SiMe₂(NMe₂)₂ [bis(dimethylamino)dimethylsilane] on each surface", "what_changes": "the surface"}, {"series": "Selective deposition: each precursor on a layer of SiMe₂(NMe₂)₂ [bis(dimethylamino)dimethylsilane] on amorphous HfO₂ with 6.7 OH per nm²", "what_changes": "the precursor"}, {"series": "Selective deposition: HfCp(OMe)₃ [(cyclopentadienyl)trimethoxohafnium] on a layer of each inhibitor on amorphous HfO₂ with 6.7 OH per nm²", "what_changes": "the inhibitor"}], "method": {"slab": "The slab was cut from a glass that the learned potential PET-MAD-S 1.6 quenched from the melt, and that r²SCAN+rVV10 relaxed to zero stress. Its lower part is held, and carries three split water molecules. That potential placed the water, and annealed the slab, and r²SCAN+rVV10 then chose among several forms. Learned potentials proposed the layer's packing. For this record DFT relaxed all but the 49 held atoms of the slab's 139 (Hf₂₈Si₂C₈H₃₆N₂O₆₃), in a periodic cell of 11.05 by 10.82 Å at 92° (1.19 nm²) that is 32.5 Å high. Those atoms and that height are the full layer's.", "dft": "Plane-wave PAW DFT, with a cutoff of 540 eV (around which the plane waves fade out), the Γ point alone, Gaussian smearing of 0.01 eV and a dipole correction. Each gas is one molecule in a box, at the same cutoff. Structures were converged on r²SCAN+rVV10's own forces, to 0.05 eV/Å, or at worst 0.1, unless a doubt says otherwise, by our optimiser, in which a learned potential only chooses the next point. Each energy is then a single point with a search for lower electronic states, magnetic ones included. The values in HSE06-D3(BJ), optB88-vdW, rev-vdW-DF2 and ωB97M-V are such single points on r²SCAN+rVV10's structures, and not those methods' own minima or saddles.", "search": "The structures were proposed by the potential PET-MAD (PET-MAD-S 1.6, learned from r²SCAN without spin), with D3(BJ) added. For binding, the whole precursor was dropped on the layer from up to 32 starts, and the lowest were briefly annealed with the layer. A reaction's own start counts as bound too, unless the potential's way in to it has a hump that would hinder it. A lower start behind such a hump is noted, or listed as a reaction if it binds by over 1.8 eV. Each search's energies count from the lowest, in DFT, of a few forms of the layer alone, among them any lower one that it had itself made. These reactions were searched, unless a note says otherwise: the sort that is fastest on the clean face and up to two others, at the roomiest places that the layer leaves, and the likeliest of a few sorts of attack on the inhibitor. For each, the precursor was lowered into the layer from up to 32 starts, held with its bonds half made, and annealed. The lowest structures were climbed to saddles, or scanned along those bonds. Where the top was low, the precursor was also drawn back out by stages, to look for a higher point on its way in. DFT then converged the best path's top and its products, but didn't follow the path between them. A saddle has a negative curvature in DFT along the reacting bonds, and may have soft unstable motions besides. Where none was reached, the top is a structure that springs held, without the springs' energy, which can lie above or below the true saddle. Where the way in has a top too, the values are for the one whose free energy at 500 K is estimated to be higher, and each rate takes whichever is higher by its own method and temperature. A second learned potential also annealed some of the best structures, and its structure is used where DFT found that clearly lower. A lower pose or path, or another reaction altogether, may exist.", "states": "All of these are r²SCAN+rVV10's, unless a key names another method. An atom's number is its place in the cell, and a bonded neighbour is any atom within about 1.3 times the sum of the covalent radii, which at a saddle can be a mere contact. Energies count from the surface before the step, with any arriving gas far away. A slab's gap and edges are those of the whole thin slab at its k-points, surface states and underside included, so they aren't the material's own. The dipole is the whole cell's, and is positive where its positive end is on top. The room above a site is the mean distance to the inhibitors' nearest heavy atom from points 1.5, 3 and 4.5 Å above it, each counted up to 6 Å. Positions are those of the precursor and the atoms that hold it, with the vacuum along +z.", "rates": "Rates are by transition-state theory, from each named method's energies on r²SCAN+rVV10's structures, with a value for each temperature. The spread is the range of the methods' logarithms. rev-vdW-DF2 and optB88-vdW are close kin, so their agreement shows little. Gases are ideal, with their translation, rigid rotation, symmetry number and spin. Calculated vibrations are r²SCAN+rVV10's harmonic ones, of the whole molecule and of the surface's light atoms that it engages. A small imaginary one counts as real, and any under 50 cm⁻¹ is raised to that. Estimated vibrations come from a rule of ours, which turns a gas's rigid motions into soft vibrations and is fitted to calculated ones, so their prefactors are only typical ones. On 919 calculated states, most of them outside that fit, it misses the free energy's thermal part by 12% on average (about 13-fold in a rate at 280 °C), and by far more with bulky ligands, so it's shifted to match a like calculated state where there is one. For a bulky precursor that is bonded or reacting on an insulator's layer, that shift instead comes from fits of ours to how tightly its structure is held, made on about 4,000 calculated states. With each face left out in turn, they miss those states' thermal part by 5% on average (about threefold in a rate at 250 °C). They're less sure in the most crowded states, and at a top that is no saddle. Every site is taken to cover 0.2 nm², to match the calculated one, to ignore its neighbours and to trap each molecule that strikes it while it's empty. Desorption follows from that by detailed balance. “At once” marks a constant over kT/h, about 10¹³ s⁻¹, where this theory fails and no spread is given. A reaction's rate is how fast an unreacted site is converted for good, if that were its only reaction. A product can fall back until its by-product leaves, or until a further step uses it up, which is assumed to take a second. Only the time that a site spends unreacted is counted, so a rate can exceed that step's. The rate includes the wait for a molecule, so it can't exceed the collisions, and methods that all reach that limit may still differ on the barrier. Tunnelling, other conformers and a weakly bound molecule's free gliding are left out, so the spread isn't the whole error. These are single steps on an ideal face, and not rates of growth."}, "known_errors": ["This method's transition states missed our check against measurements: r²SCAN+rVV10 put 18 of 19, mostly of small molecules on silicon and metals, lower against the gas than experiments do, and was off by 0.38 eV on average (76% of their mean size, or 3.7 decades in a rate at 250 °C), and rev-vdW-DF2 by 0.30 eV (59%). A second check judged r²SCAN+rVV10's mean errors by pass marks that we fixed beforehand. Its measurements are mostly of small molecules, and its desorptions mostly of weakly bound ones, near 200 K. The 55 free-energy barriers to desorption from metals were 22% off, mostly too high, which passes, but is no better than guessing one value for all (rev-vdW-DF2 was 30% off, mostly too low, and misses). Without Au and Ag r²SCAN+rVV10's error is 32%, which would miss. The 31 on bare oxides and graphite were 18% off, which passes (rev-vdW-DF2 was 29% off, and misses). The 20 prefactors of desorption were 1.5 decades off, mostly too high, which only just passes, but is no better than guessing one value for all. The 16 free-energy barriers to a first reaction on metals were 26% off, mostly too low, which misses (rev-vdW-DF2 was 26% off, mostly too low, and misses). The 14 free-energy barriers to a layer's decomposition on metals were 51% off, mostly too high, which misses, and is no better than guessing one value for all (rev-vdW-DF2 was 50% off, and misses). The worst was four times too high, in a perfect layer that left its fragments no free site, and 3 more layers gave no value. The 10 chances that a precursor reacts at a collision were 4.2 decades off, too high in 8, which misses, and is no better than guessing one value for all (rev-vdW-DF2 was 4.0 decades off, too high in 8, and misses). About half of those references are our estimates from the dose that saturates a face, whereas the calculation is for its best site. The 12 chances that H₂ or CH₄ reacts at a collision with a metal were 1.6 decades off, too high in 12, which passes (rev-vdW-DF2 was 1.0 decades off, too high in 10, and passes). The 43 full layers' densities were 27% off, which misses. On metals the outcome was right for 42 of 43 molecules that react on heating, and 18 of 27 that leave whole, which misses. Another 5 of its slowest cases hadn't ended. No rate was checked for a precursor of Mo, Ru or Hf, on a native oxide, or for any precursor on a layer.", "The layer is one packing in a small periodic cell, on an ideal slab, and a missing molecule repeats in every cell. A real layer has a range of gaps, and boundaries and dirt, and can spread aside to make room. A co-reactant can also change it, as by hydrolysing a silane's remaining ligands. So these numbers don't say whether a real film grows. No barrier in a layer has been checked against a measurement.", "Forty cases on layers were searched again, from another seed and with twice the effort. In r²SCAN+rVV10, 76 bound states moved by 0.06 eV on average (5% of the binding), and three were lower by 0.2 to 0.9 eV. 126 reactions' tops moved by 0.15 eV (13% of their mean distance from the gas's level): 12 were lower by 0.2 to 1.3 eV, and 14 higher by 0.2 to 1.0. So the fastest rate at 250 °C moved over a hundredfold on 17 of 75 faces. Both searches share their potentials and their rules for sites, and can miss the same path.", "Outside the rates, energies are electronic ones, extrapolated to no smearing, with no zero-point, thermal or entropy terms and no spin–orbit coupling. They hold for this slab and coverage, and the slab's size wasn't varied for this case.", "These are calculated steps on ideal slabs, and no forecast of whether or where a film grows, even where the methods agree. A rule that we built on such steps called 22 of 50 published cases of selective deposition rightly (44%), where always saying “no selectivity” gets 25."], "doubts": ["This is one patch of 1.2 nm² of one glass, whose sites differ from each other and from other patches'."], "on_the_full_layer": {"the_layer_alone": {"room_above_the_roomiest_site_Å": 3.7, "gap_eV": {"r²SCAN+rVV10": 4.33, "HSE06-D3(BJ)": 5.31}, "band_edges_from_the_vacuum_eV": {"r²SCAN+rVV10": {"highest_filled": -5.4, "lowest_empty": -1.07}, "HSE06-D3(BJ)": {"highest_filled": -6.08, "lowest_empty": -0.78}}, "dipole_e_Å": 0.68}, "binding": {"value": {"quantity": "adsorption energy of the whole precursor, which is negative where it binds", "eV": {"r²SCAN+rVV10": -0.85, "HSE06-D3(BJ)": -0.95, "optB88-vdW": -1.02, "rev-vdW-DF2": -0.7, "ωB97M-V": -0.95}, "agreement": "The slab's 5 methods with dispersion agree on the sign, and span 0.32 eV, or 38% of r²SCAN+rVV10's value."}, "held_by": "no bond or hydrogen bond, going by distances", "shortest_distances_Å": {"its H to the face's H": 2.08}, "height_of_its_Hf_above_the_undisturbed_layer's_highest_heavy_atom_Å": 0.6, "bader_charge_of_the_bound_molecule_e": -0.01}, "reactions": [{"sort": "exchange of its OMe with the face's O–H", "equation": "O–H* + HfCp(OMe)₃ → O–Hf(C₅H₅)(OMe)₂* + MeOH"}, {"sort": "exchange of its C₅H₅ with the face's O–H", "equation": "O–H* + HfCp(OMe)₃ → O–Hf(OMe)₃* + CpH", "outcome": "DFT converged a saddle, which in the learned potential leads from the whole precursor to the products. On the way in between the inhibitors, the potential found no hump that lay above both its own top of the reaction and a level 1.1 eV under the gas.", "values": [{"quantity": "energy of the saddle, from the layer and the gas apart", "eV": {"r²SCAN+rVV10": 0.11, "HSE06-D3(BJ)": 0.23, "optB88-vdW": 0.11, "rev-vdW-DF2": 0.59, "ωB97M-V": 0.08}, "agreement": "The slab's 5 methods with dispersion agree on the sign, and span 0.51 eV, or 464% of r²SCAN+rVV10's value."}, {"quantity": "barrier, from the bound precursor to the saddle", "eV": {"r²SCAN+rVV10": 0.96, "HSE06-D3(BJ)": 1.18, "optB88-vdW": 1.13, "rev-vdW-DF2": 1.28, "ωB97M-V": 1.03}, "agreement": "The slab's 5 methods with dispersion span 0.32 eV, or 33% of r²SCAN+rVV10's value."}, {"quantity": "that top less the same reaction's on the clean face, each from its own reactants apart, in its own cell and at its own best site, which needn't be the same one", "eV": {"r²SCAN+rVV10": 1.77, "HSE06-D3(BJ)": 1.83, "optB88-vdW": 1.74, "rev-vdW-DF2": 1.86, "ωB97M-V": 1.59}, "agreement": "The slab's 5 methods with dispersion agree on the sign, and span 0.27 eV, or 15% of r²SCAN+rVV10's value."}, {"quantity": "reaction energy with all the products on the surface, from the layer and the gas apart", "eV": {"r²SCAN+rVV10": -1.78, "HSE06-D3(BJ)": -1.9, "optB88-vdW": -1.95, "rev-vdW-DF2": -1.37, "ωB97M-V": -2.1}, "agreement": "The slab's 5 methods with dispersion agree on the sign, and span 0.73 eV, or 41% of r²SCAN+rVV10's value."}, {"quantity": "reaction energy with its last product in the gas, from the layer and the gas apart", "eV": {"r²SCAN+rVV10": -1.36, "HSE06-D3(BJ)": -1.44, "optB88-vdW": -1.4, "rev-vdW-DF2": -1.02, "ωB97M-V": -1.61}, "agreement": "The slab's 5 methods with dispersion agree on the sign, and span 0.59 eV, or 43% of r²SCAN+rVV10's value."}], "states": [{"state": "the reaction's top", "energy_eV": 0.11, "lengths_Å": {"H97–C141": 1.47, "Hf140–O96": 2.19, "O96–H97": 1.22, "Hf140–C141": 3.09, "Hf140–C142": 2.59, "Hf140–C143": 3.19, "Hf140–C144": 3.92, "Hf140–C145": 3.88}, "height_of_its_Hf_above_the_undisturbed_layer's_highest_heavy_atom_Å": -3.2, "bonded_neighbours_Å": {"O96": "H97 1.22, Hf140 2.19, Hf79 2.24, Hf55 2.28", "H97": "O96 1.22", "Hf140": "O162 1.91, O157 1.93, O152 2.08, O96 2.19, O78 2.21, C142 2.59", "C141": "H146 1.09, C145 1.43, C142 1.45"}, "bader_charges_e": {"O96": -1.34, "H97": 0.45, "Hf140": 2.65, "C141": -0.24}, "gap_eV": {"r²SCAN+rVV10": 3.68, "HSE06-D3(BJ)": 4.54}, "dipole_e_Å": 0.36}, {"state": "the products on the surface", "energy_eV": -1.78, "lengths_Å": {"H97–C141": 1.1, "Hf140–O96": 2.12, "O96–H97": 7.83, "Hf140–C141": 6.69, "Hf140–C142": 6.7, "Hf140–C143": 7.07, "Hf140–C144": 7.99, "Hf140–C145": 7.93}, "height_of_its_Hf_above_the_undisturbed_layer's_highest_heavy_atom_Å": -3.4, "bonded_neighbours_Å": {"O96": "Hf79 2.08, Hf55 2.10, Hf140 2.12", "H97": "C141 1.10", "Hf140": "O162 1.93, O157 1.93, O152 2.07, O96 2.12, O78 2.16, O94 2.37", "C141": "H97 1.10, H146 1.10, C145 1.50, C142 1.50"}, "bader_charges_e": {"O96": -1.36, "H97": 0.03, "Hf140": 2.69, "C141": 0.01}, "gap_eV": {"r²SCAN+rVV10": 3.94, "HSE06-D3(BJ)": 4.95}, "dipole_e_Å": 0.61}, {"state": "the surface without what leaves", "energy_eV": -1.36, "lengths_Å": {"Hf140–O96": 2.12}, "height_of_its_Hf_above_the_undisturbed_layer's_highest_heavy_atom_Å": -3.4, "bonded_neighbours_Å": {"O96": "Hf79 2.08, Hf55 2.10, Hf140 2.12", "Hf140": "O162 1.93, O157 1.93, O152 2.07, O96 2.12, O78 2.16, O94 2.36"}, "bader_charges_e": {"O96": -1.35, "Hf140": 2.69}, "gap_eV": {"r²SCAN+rVV10": 4.22, "HSE06-D3(BJ)": 5.27}, "dipole_e_Å": 0.63}]}, {"sort": "an attack across the Si–O bond that anchors the inhibitor", "equation": "O–[C₄H₁₂NSi]* + HfCp(OMe)₃ → O–Hf(C₅H₅)(OMe)₂* + [C₄H₁₂NSi]OMe"}], "not_searched": ["The clean face's reaction HfCp(OMe)₃ → Hf(C₅H₅)(OMe)₂* + OMe* wasn't searched here."], "rates": {"celsius": [150, 250, 350], "gas_pressure_Pa": 10, "log10_collisions_with_a_site_per_second": [4.1, 4.1, 4.1], "the_whole_molecule": {"vibrations": "estimated", "entropy_of_adsorption_J_per_mol_K_at_250_C_and_1_bar": -200, "desorption": {"log10_prefactor_per_second_at_250_C": 18.3, "arrhenius_activation_energy_eV_at_250_C": {"r²SCAN+rVV10": 0.74, "rev-vdW-DF2": 0.58, "optB88-vdW": 0.91, "HSE06-D3(BJ)": 0.84, "ωB97M-V": 0.83}, "log10_rate_constant_per_second": {"r²SCAN+rVV10": [9.5, 11.2, 12.3], "rev-vdW-DF2": [11.4, 12.7, "at once"], "optB88-vdW": [7.5, 9.6, 11.0], "HSE06-D3(BJ)": [8.4, 10.3, 11.6], "ωB97M-V": [8.4, 10.3, 11.6], "spread": [3.9, 3.1, null]}}, "log10_share_of_sites_taken_if_it_did_not_react": {"r²SCAN+rVV10": [-5.4, -7.1, -8.3], "rev-vdW-DF2": [-7.2, -8.6, -9.5], "optB88-vdW": [-3.4, -5.5, -6.9], "HSE06-D3(BJ)": [-4.2, -6.2, -7.5], "ωB97M-V": [-4.2, -6.2, -7.5], "spread": [3.8, 3.1, 2.6]}}, "reactions": [{"equation": "O–H* + HfCp(OMe)₃ → O–Hf(C₅H₅)(OMe)₂* + MeOH"}, {"equation": "O–H* + HfCp(OMe)₃ → O–Hf(OMe)₃* + CpH", "vibrations": "calculated and estimated", "over_its_transition_state_from_the_bound_molecule": {"log10_prefactor_per_second_at_250_C": 6.7, "log10_rate_constant_per_second": {"r²SCAN+rVV10": [-3.5, -1.6, -0.2], "rev-vdW-DF2": [-7.3, -4.6, -2.8], "optB88-vdW": [-5.5, -3.2, -1.6], "HSE06-D3(BJ)": [-6.1, -3.7, -2.0], "ωB97M-V": [-4.3, -2.2, -0.8], "spread": [3.8, 3.0, 2.6]}}, "log10_rate_per_site_per_second_if_it_were_the_only_reaction": {"r²SCAN+rVV10": [-8.9, -8.7, -8.5], "rev-vdW-DF2": [-14.5, -13.3, -12.4], "optB88-vdW": [-8.9, -8.7, -8.5], "HSE06-D3(BJ)": [-10.3, -9.8, -9.5], "ωB97M-V": [-8.5, -8.4, -8.3], "spread": [6.0, 4.9, 4.1]}}, {"equation": "O–[C₄H₁₂NSi]* + HfCp(OMe)₃ → O–Hf(C₅H₅)(OMe)₂* + [C₄H₁₂NSi]OMe, where the inhibitor's group is in square brackets", "note": "Its energy rises all the way to its products, with no transition state.", "vibrations": "estimated", "log10_rate_per_site_per_second_if_it_were_the_only_reaction": {"r²SCAN+rVV10": [-6.5, -6.3, -6.2], "rev-vdW-DF2": [-9.6, -8.8, -8.3], "optB88-vdW": [-4.7, -4.9, -5.0], "HSE06-D3(BJ)": [-6.5, -6.4, -6.2], "ωB97M-V": [-4.2, -4.5, -4.6], "spread": [5.4, 4.3, 3.7]}}]}}, "on_the_layer_with_one_molecule_missing": {"the_layer_alone": {"room_above_the_roomiest_site_Å": 5.7, "gap_eV": {"r²SCAN+rVV10": 4.3, "HSE06-D3(BJ)": 5.3}, "band_edges_from_the_vacuum_eV": {"r²SCAN+rVV10": {"highest_filled": -5.47, "lowest_empty": -1.17}, "HSE06-D3(BJ)": {"highest_filled": -6.18, "lowest_empty": -0.87}}, "dipole_e_Å": 0.61}, "binding": {"value": {"quantity": "adsorption energy of the whole precursor, which is negative where it binds", "eV": {"r²SCAN+rVV10": -2.04, "HSE06-D3(BJ)": -2.01, "optB88-vdW": -1.99, "rev-vdW-DF2": -1.54, "ωB97M-V": -2.23}, "agreement": "The slab's 5 methods with dispersion agree on the sign, and span 0.69 eV, or 34% of r²SCAN+rVV10's value."}, "held_by": "bonding of its Hf to the face's O, bonding of its O to the face's Hf and hydrogen bonding of its O to the face's H", "shortest_distances_Å": {"its O to the face's Hf": 2.28, "its Hf to the face's O": 2.21}, "height_of_its_Hf_above_the_undisturbed_layer's_highest_heavy_atom_Å": -2.6, "bader_charge_of_the_bound_molecule_e": 0.0}, "reactions": [{"sort": "exchange of its OMe with the face's O–H", "equation": "O–H* + HfCp(OMe)₃ → O–Hf(C₅H₅)(OMe)₂* + MeOH"}, {"sort": "exchange of its C₅H₅ with the face's O–H", "equation": "O–H* + HfCp(OMe)₃ → O–Hf(OMe)₃* + CpH", "outcome": "DFT converged a saddle, which in the learned potential leads from the whole precursor to the products.", "doubts": ["Its way in between the inhibitors wasn't followed all the way from the gas, and may have a higher point."], "values": [{"quantity": "energy of the saddle, from the layer and the gas apart", "eV": {"r²SCAN+rVV10": -0.7, "HSE06-D3(BJ)": -0.72, "optB88-vdW": -1.0, "rev-vdW-DF2": -0.46, "ωB97M-V": -0.68}, "agreement": "The slab's 5 methods with dispersion agree on the sign, and span 0.54 eV, or 77% of r²SCAN+rVV10's value."}, {"quantity": "barrier, from the bound precursor to the saddle", "eV": {"r²SCAN+rVV10": 1.34, "HSE06-D3(BJ)": 1.29, "optB88-vdW": 0.99, "rev-vdW-DF2": 1.09, "ωB97M-V": 1.54}, "agreement": "The slab's 5 methods with dispersion span 0.55 eV, or 41% of r²SCAN+rVV10's value."}, {"quantity": "that top less the same reaction's on the clean face, each from its own reactants apart, in its own cell and at its own best site, which needn't be the same one", "eV": {"r²SCAN+rVV10": 0.96, "HSE06-D3(BJ)": 0.88, "optB88-vdW": 0.63, "rev-vdW-DF2": 0.82, "ωB97M-V": 0.83}, "agreement": "The slab's 5 methods with dispersion agree on the sign, and span 0.33 eV, or 34% of r²SCAN+rVV10's value."}, {"quantity": "reaction energy with all the products on the surface, from the layer and the gas apart", "eV": {"r²SCAN+rVV10": -1.37, "HSE06-D3(BJ)": -1.4, "optB88-vdW": -1.59, "rev-vdW-DF2": -1.03, "ωB97M-V": -1.56}, "agreement": "The slab's 5 methods with dispersion agree on the sign, and span 0.56 eV, or 41% of r²SCAN+rVV10's value."}, {"quantity": "reaction energy with its last product in the gas, from the layer and the gas apart", "eV": {"r²SCAN+rVV10": -0.67, "HSE06-D3(BJ)": -0.79, "optB88-vdW": -0.84, "rev-vdW-DF2": -0.49, "ωB97M-V": -0.82}, "agreement": "The slab's 5 methods with dispersion agree on the sign, and span 0.35 eV, or 52% of r²SCAN+rVV10's value."}], "states": [{"state": "the reaction's top", "energy_eV": -0.7, "lengths_Å": {"H98–C124": 1.34, "Hf123–O97": 2.08, "O97–H98": 1.33, "Hf123–C124": 3.25, "Hf123–C125": 2.62, "Hf123–C126": 2.86, "Hf123–C127": 3.6, "Hf123–C128": 3.83}, "height_of_its_Hf_above_the_undisturbed_layer's_highest_heavy_atom_Å": -3.2, "other_changes_among_the_surface's_own_bonds": "Hf79–O97 parted", "bonded_neighbours_Å": {"O97": "Hf55 2.03, Hf123 2.08", "H98": "C124 1.34", "Hf123": "O140 1.93, O145 1.97, O78 2.07, O97 2.08, O135 2.24, C125 2.62, C126 2.86", "C124": "H129 1.09, H98 1.34, C128 1.44, C125 1.46"}, "bader_charges_e": {"O97": -1.3, "H98": 0.4, "Hf123": 2.66, "C124": -0.18}, "gap_eV": {"r²SCAN+rVV10": 3.58, "HSE06-D3(BJ)": 4.58}, "dipole_e_Å": 0.26}, {"state": "the products on the surface", "energy_eV": -1.37, "lengths_Å": {"H98–C124": 1.1, "Hf123–O97": 2.04, "O97–H98": 2.73, "Hf123–C124": 3.48, "Hf123–C125": 2.71, "Hf123–C126": 3.06, "Hf123–C127": 3.9, "Hf123–C128": 4.11}, "height_of_its_Hf_above_the_undisturbed_layer's_highest_heavy_atom_Å": -3.3, "bonded_neighbours_Å": {"O97": "Hf55 2.03, Hf123 2.04, Hf79 2.28", "H98": "C124 1.10", "Hf123": "O140 1.95, O145 1.97, O78 2.04, O97 2.04, O135 2.23, C125 2.71", "C124": "H129 1.10, H98 1.10, C128 1.49, C125 1.50"}, "bader_charges_e": {"O97": -1.34, "H98": 0.09, "Hf123": 2.65, "C124": 0.0}, "gap_eV": {"r²SCAN+rVV10": 2.8, "HSE06-D3(BJ)": 3.81}, "dipole_e_Å": 0.86}, {"state": "the surface without what leaves", "energy_eV": -0.67, "lengths_Å": {"Hf123–O97": 1.96}, "height_of_its_Hf_above_the_undisturbed_layer's_highest_heavy_atom_Å": -3.2, "bonded_neighbours_Å": {"O97": "Hf123 1.96, Hf55 2.05, Hf79 2.31", "Hf123": "O145 1.94, O140 1.95, O97 1.96, O135 2.12, O78 2.12"}, "bader_charges_e": {"O97": -1.32, "Hf123": 2.66}, "gap_eV": {"r²SCAN+rVV10": 3.89, "HSE06-D3(BJ)": 4.86}, "dipole_e_Å": 0.6}]}, {"sort": "an attack across the Si–O bond that anchors the inhibitor", "equation": "O–[C₄H₁₂NSi]* + HfCp(OMe)₃ → O–Hf(C₅H₅)(OMe)₂* + [C₄H₁₂NSi]OMe", "outcome": "DFT converged a saddle, which in the learned potential leads from the whole precursor to the products. On the way in between the inhibitors, the potential found no hump that lay above both its own top of the reaction and a level 1.1 eV under the gas.", "values": [{"quantity": "energy of the saddle, from the layer and the gas apart", "eV": {"r²SCAN+rVV10": -0.13, "HSE06-D3(BJ)": 0.03, "optB88-vdW": -0.17, "rev-vdW-DF2": 0.24, "ωB97M-V": -0.36}, "agreement": "The slab's 5 methods with dispersion disagree on the sign, and span 0.60 eV, or 462% of r²SCAN+rVV10's value."}, {"quantity": "barrier, from the bound precursor to the saddle", "eV": {"r²SCAN+rVV10": 1.91, "HSE06-D3(BJ)": 2.04, "optB88-vdW": 1.82, "rev-vdW-DF2": 1.79, "ωB97M-V": 1.87}, "agreement": "The slab's 5 methods with dispersion span 0.25 eV, or 13% of r²SCAN+rVV10's value."}, {"quantity": "reaction energy with all the products on the surface, from the layer and the gas apart", "eV": {"r²SCAN+rVV10": -0.42, "HSE06-D3(BJ)": -0.27, "optB88-vdW": -0.51, "rev-vdW-DF2": -0.09, "ωB97M-V": -0.56}, "agreement": "The slab's 5 methods with dispersion agree on the sign, and span 0.47 eV, or 112% of r²SCAN+rVV10's value."}, {"quantity": "reaction energy with its last product in the gas, from the layer and the gas apart", "eV": {"r²SCAN+rVV10": 0.6, "HSE06-D3(BJ)": 0.73, "optB88-vdW": 0.61, "rev-vdW-DF2": 0.75, "ωB97M-V": 0.57}, "agreement": "The slab's 5 methods with dispersion agree on the sign, and span 0.18 eV, or 30% of r²SCAN+rVV10's value."}], "states": [{"state": "the reaction's top", "energy_eV": -0.13, "lengths_Å": {"Si105–O135": 1.78, "Hf123–O103": 2.08, "Si105–O103": 2.25, "Hf123–O135": 2.21}, "height_of_its_Hf_above_the_undisturbed_layer's_highest_heavy_atom_Å": -2.0, "other_changes_among_the_surface's_own_bonds": "Hf74–O97 formed, and O51–Hf55 parted", "bonded_neighbours_Å": {"O103": "Hf55 1.99, Hf123 2.08, Si105 2.25", "Si105": "N115 1.73, O135 1.78, O103 2.25, C106 1.87, C110 1.91", "Hf123": "O145 1.96, O103 2.08, O94 2.15, O135 2.21, O140 2.25, C124 2.52, C128 2.56, C125 2.57, C127 2.64, C126 2.65", "O135": "C134 1.44, Si105 1.78, Hf123 2.21"}, "bader_charges_e": {"O103": -1.32, "Si105": 3.09, "Hf123": 2.59, "O135": -1.38}, "gap_eV": {"r²SCAN+rVV10": 3.58, "HSE06-D3(BJ)": 4.51}, "dipole_e_Å": 0.76}, {"state": "the products on the surface", "energy_eV": -0.42, "lengths_Å": {"Si105–O135": 1.74, "Hf123–O103": 2.01, "Si105–O103": 3.14, "Hf123–O135": 2.36}, "height_of_its_Hf_above_the_undisturbed_layer's_highest_heavy_atom_Å": -2.0, "other_changes_among_the_surface's_own_bonds": "Hf74–O97 formed, and O51–Hf55 and Hf55–O94 parted", "bonded_neighbours_Å": {"O103": "Hf55 1.94, Hf123 2.01", "Si105": "N115 1.69, O135 1.74, C106 1.86, C110 1.87", "Hf123": "O145 1.96, O103 2.01, O94 2.16, O140 2.27, O135 2.36, C124 2.55, C128 2.57, C125 2.61, C127 2.65, C126 2.68", "O135": "C134 1.44, Si105 1.74, Hf123 2.36"}, "bader_charges_e": {"O103": -1.26, "Si105": 3.1, "Hf123": 2.59, "O135": -1.39}, "gap_eV": {"r²SCAN+rVV10": 3.98, "HSE06-D3(BJ)": 4.75}, "dipole_e_Å": 0.88}, {"state": "the surface without what leaves", "energy_eV": 0.6, "lengths_Å": {"Hf123–O103": 1.99}, "height_of_its_Hf_above_the_undisturbed_layer's_highest_heavy_atom_Å": -2.2, "other_changes_among_the_surface's_own_bonds": "Hf74–O97 formed, and O51–Hf55 and Hf55–O94 parted", "bonded_neighbours_Å": {"O103": "Hf55 1.96, Hf123 1.99", "Hf123": "O145 1.95, O103 1.99, O94 2.08, O140 2.26, C124 2.49, C125 2.54, C128 2.54, C127 2.63, C126 2.63"}, "bader_charges_e": {"O103": -1.27, "Hf123": 2.54}, "gap_eV": {"r²SCAN+rVV10": 4.23, "HSE06-D3(BJ)": 5.16}, "dipole_e_Å": 0.52}]}], "not_searched": ["The clean face's reaction HfCp(OMe)₃ → Hf(C₅H₅)(OMe)₂* + OMe* wasn't searched here."], "rates": {"celsius": [150, 250, 350], "gas_pressure_Pa": 10, "log10_collisions_with_a_site_per_second": [4.1, 4.1, 4.1], "the_whole_molecule": {"vibrations": "estimated", "entropy_of_adsorption_J_per_mol_K_at_250_C_and_1_bar": -289, "desorption": {"log10_prefactor_per_second_at_250_C": 23.0, "arrhenius_activation_energy_eV_at_250_C": {"r²SCAN+rVV10": 1.93, "rev-vdW-DF2": 1.43, "optB88-vdW": 1.87, "HSE06-D3(BJ)": 1.89, "ωB97M-V": 2.11}, "log10_rate_constant_per_second": {"r²SCAN+rVV10": [0.0, 4.4, 7.4], "rev-vdW-DF2": [6.0, 9.2, 11.4], "optB88-vdW": [0.7, 4.9, 7.8], "HSE06-D3(BJ)": [0.4, 4.7, 7.6], "ωB97M-V": [-2.2, 2.7, 5.9], "spread": [8.2, 6.5, 5.5]}}, "log10_share_of_sites_taken_if_it_did_not_react": {"r²SCAN+rVV10": [0.0, -0.5, -3.3], "rev-vdW-DF2": [-1.8, -5.1, -7.3], "optB88-vdW": [0.0, -0.9, -3.8], "HSE06-D3(BJ)": [0.0, -0.7, -3.6], "ωB97M-V": [0.0, 0.0, -1.8], "spread": [1.8, 5.1, 5.5]}}, "reactions": [{"equation": "O–H* + HfCp(OMe)₃ → O–Hf(C₅H₅)(OMe)₂* + MeOH"}, {"equation": "O–H* + HfCp(OMe)₃ → O–Hf(OMe)₃* + CpH", "vibrations": "estimated", "over_its_transition_state_from_the_bound_molecule": {"log10_prefactor_per_second_at_250_C": 13.5, "log10_rate_constant_per_second": {"r²SCAN+rVV10": [-1.2, 1.6, 3.5], "rev-vdW-DF2": [1.9, 4.1, 5.6], "optB88-vdW": [3.0, 5.0, 6.4], "HSE06-D3(BJ)": [-0.6, 2.1, 3.9], "ωB97M-V": [-3.6, -0.3, 1.9], "spread": [6.6, 5.3, 4.5]}}, "log10_rate_per_site_per_second_if_it_were_the_only_reaction": {"r²SCAN+rVV10": [-1.2, 1.1, 0.2], "rev-vdW-DF2": [0.0, -1.1, -1.8], "optB88-vdW": [3.0, 3.8, 2.6], "HSE06-D3(BJ)": [-0.6, 1.4, 0.4], "ωB97M-V": [-3.6, -0.3, 0.0], "spread": [6.6, 4.9, 4.4]}}, {"equation": "O–[C₄H₁₂NSi]* + HfCp(OMe)₃ → O–Hf(C₅H₅)(OMe)₂* + [C₄H₁₂NSi]OMe, where the inhibitor's group is in square brackets", "vibrations": "estimated", "over_its_transition_state_from_the_bound_molecule": {"log10_prefactor_per_second_at_250_C": 11.7, "log10_rate_constant_per_second": {"r²SCAN+rVV10": [-11.1, -6.7, -3.8], "rev-vdW-DF2": [-9.6, -5.5, -2.7], "optB88-vdW": [-9.9, -5.8, -3.0], "HSE06-D3(BJ)": [-12.6, -8.0, -4.8], "ωB97M-V": [-10.6, -6.3, -3.4], "spread": [3.0, 2.5, 2.1]}}, "log10_rate_per_site_per_second_if_it_were_the_only_reaction": {"r²SCAN+rVV10": [-11.1, -7.2, -7.1], "rev-vdW-DF2": [-11.4, -10.6, -10.1], "optB88-vdW": [-9.9, -6.7, -6.7], "HSE06-D3(BJ)": [-12.6, -8.7, -8.4], "ωB97M-V": [-10.6, -6.3, -5.3], "spread": [2.7, 4.3, 4.8]}}]}}, "run_times": ["annealing of the layer with the learned potential PET-MAD and D3(BJ), 2 runs (122 to 139 atoms): 236 to 352 s each on 16 vCPUs (AMD EPYC).", "search for the precursor's poses on the layer with the learned potential PET-MAD and D3(BJ), 2 runs (148 to 165 atoms): 784 to 1,102 s each on 16 vCPUs (AMD EPYC).", "search for the precursor's reaction in the layer with the learned potential PET-MAD and D3(BJ), 6 runs (148 to 165 atoms): 2,939 to 4,816 s each on 16 vCPUs (AMD EPYC, Intel Xeon).", "r²SCAN+rVV10 relaxation of a molecule in the DFT code, with the learned potential PET-MAD choosing the steps (26 atoms): 70 s on 16 vCPUs (AMD EPYC).", "r²SCAN+rVV10 single point of a molecule in the DFT code, with a search for lower electronic states (26 atoms): 55 s on 16 vCPUs (AMD EPYC).", "r²SCAN+rVV10 relaxation, with the learned potential PET-MAD choosing the steps, 24 runs (122 to 165 atoms): 28 to 432 s each on 16 vCPUs (AMD EPYC, Intel Xeon).", "anneals by molecular dynamics, and relaxations with a learned potential, and not DFT, 8 runs (148 to 165 atoms): 45 to 229 s each on one shared H100.", "r²SCAN+rVV10 single point, with a search for lower electronic states, 23 runs (122 to 165 atoms): 110 to 640 s each on 16 vCPUs (AMD EPYC, Intel Xeon).", "r²SCAN+rVV10 search for a saddle in the DFT code, with the learned potential PET-MAD choosing the steps, 8 runs (148 to 165 atoms): 91 to 708 s each on 16 vCPUs (AMD EPYC, Intel Xeon).", "r²SCAN+rVV10 held relaxation, with the learned potential PET-MAD choosing the steps (165 atoms): 66 s on 16 vCPUs (AMD EPYC).", "r²SCAN+rVV10 relaxation of a molecule in the DFT code, with the learned potential PET-MAD choosing the steps, 4 runs (6 to 23 atoms): 16 to 70 s each on 8 vCPUs (AMD EPYC).", "r²SCAN+rVV10 single point of a molecule in the DFT code, with a search for lower electronic states, 4 runs (6 to 23 atoms): 31 to 109 s each on 8 vCPUs (AMD EPYC, Intel Xeon).", "rev-vdW-DF2 single point, with a search for lower electronic states, 2 runs (122 to 139 atoms): 73 to 83 s each on 16 vCPUs (AMD EPYC, Intel Xeon).", "optB88-vdW single point, with a search for lower electronic states, 2 runs (122 to 139 atoms): 61 to 153 s each on 16 vCPUs (AMD EPYC, Intel Xeon).", "HSE06-D3(BJ) single point, with a search for lower electronic states, 2 runs (122 to 139 atoms): 25 to 28 s each on one H100.", "ωB97M-V single point, with a search for lower electronic states, 2 runs (122 to 139 atoms): 45 to 52 s each on one H100.", "rev-vdW-DF2 single point of a molecule in the DFT code, with a search for lower electronic states (26 atoms): 46 s on 16 vCPUs (AMD EPYC).", "optB88-vdW single point of a molecule in the DFT code, with a search for lower electronic states (26 atoms): 306 s on 16 vCPUs (Intel Xeon).", "HSE06-D3(BJ) single point of a molecule in the DFT code, with a search for lower electronic states (26 atoms): 15 s on one H100.", "ωB97M-V single point of a molecule in the DFT code, with a search for lower electronic states (26 atoms): 24 s on one H100.", "rev-vdW-DF2 single point of a molecule in the DFT code, with a search for lower electronic states, 4 runs (6 to 23 atoms): 13 to 112 s each on 8 vCPUs (AMD EPYC, Intel Xeon).", "optB88-vdW single point of a molecule in the DFT code, with a search for lower electronic states, 4 runs (6 to 23 atoms): 13 to 108 s each on 8 vCPUs (AMD EPYC, Intel Xeon).", "HSE06-D3(BJ) single point of a molecule in the DFT code, with a search for lower electronic states, 2 runs (6 to 11 atoms): 14 to 21 s each on 8 vCPUs (AMD EPYC).", "ωB97M-V single point of a molecule in the DFT code, with a search for lower electronic states, 2 runs (6 to 11 atoms): 40 to 65 s each on 8 vCPUs (AMD EPYC).", "HSE06-D3(BJ) single point of a molecule in the DFT code, with a search for lower electronic states, 2 runs (23 atoms): 28 to 73 s each on 16 vCPUs (AMD EPYC, Intel Xeon).", "ωB97M-V single point of a molecule in the DFT code, with a search for lower electronic states, 2 runs (23 atoms): 63 to 147 s each on 16 vCPUs (AMD EPYC, Intel Xeon).", "rev-vdW-DF2 single points on 11 structures in the DFT code, with a search for lower electronic states (165 atoms): 1,014 s on 16 vCPUs (AMD EPYC).", "optB88-vdW single points on 11 structures in the DFT code, with a search for lower electronic states (165 atoms): 3,985 s on 16 vCPUs (Intel Xeon).", "HSE06-D3(BJ) single points on 11 structures in the DFT code, with a search for lower electronic states (165 atoms): 11,270 s on 16 vCPUs (Intel Xeon).", "a run of the DFT code that needed more memory (165 atoms): 3,851 s on 16 vCPUs (AMD EPYC).", "ωB97M-V single points on 11 structures in the DFT code, with a search for lower electronic states (165 atoms): 11,641 s on 32 vCPUs (AMD EPYC).", "r²SCAN+rVV10 force constants by finite differences in the DFT code, 8 runs (26 to 165 atoms): 201 to 3,574 s each on 16 vCPUs (AMD EPYC, Intel Xeon).", "rev-vdW-DF2 single points on 10 structures in the DFT code, with a search for lower electronic states (148 atoms): 2,067 s on 16 vCPUs (Intel Xeon).", "optB88-vdW single points on 10 structures in the DFT code, with a search for lower electronic states (148 atoms): 849 s on 16 vCPUs (Intel Xeon).", "HSE06-D3(BJ) single points on 10 structures in the DFT code, with a search for lower electronic states (148 atoms): 4,388 s on 16 vCPUs (AMD EPYC).", "ωB97M-V single points on 10 structures in the DFT code, with a search for lower electronic states (148 atoms): 22,780 s on 16 vCPUs (Intel Xeon)."]}